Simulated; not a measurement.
{"formula": "CrRhIr3", "space_group": "Cm", "property": "relaxed structure and formation energy", "method": {"name": "r²SCAN", "program": "dft", "known_error": "On magnetic metals in our tests, it missed measured formation enthalpies by 0.08 eV per atom and volumes by 2% on average. Its competing phases and elements may have used any of our builds. Put on one zero, their energies agreed within 0.13 meV per atom in nine of ten, but about one magnetic run in fifty ended in another state."}, "notes": ["A learned potential took the relaxation's first steps, and DFT finished it. No distortion of lower symmetry was looked for, except any that an order of spins or orbitals brings, so the crystal may be unstable against one.", "The values with spin–orbit coupling rest on a further run, with no atom moved and the spins started along c. All the others leave it out.", "The hull is built from a list of measured and predicted phases of these elements, in the same method. Most of those were relaxed by a learned potential and then loosely by DFT, which in a few left the potential's cell as it was.", "In our tests the cohesive energies of 22 transition metals missed by 0.4 eV per atom on average, and a compound carries its elements' errors in proportion.", "The states at the Fermi level are averaged over about 0.1 eV.", "A label such as Cr1 counts that element's sites, in the structure's order.", "The formation energy is relative to antiferromagnetic bcc Cr, fcc Rh and fcc Ir.", "Our list of phases has no other structure of this formula, so none was compared.", "r²SCAN puts the magnetic metals Cr, Fe and Co too low in energy beside many of their compounds, so one that has been made can seem unstable, most of all where that element is among its competing phases. In our tests, the formation energies of CoSb, Co₂P, Zr₂Co, HfCo₂, FeGe, FeSi and Cr₃Si lay about 0.1 to 0.2 eV per atom above measured ones, but those of Pt's alloys with Cr or Fe (CrPt₃, FePt, FePt₃ and Fe₃Pt) lay about as far below.", "r²SCAN can give a metal moments that are too large, or that the real one lacks, and can choose the wrong order."], "structure": {"cell": {"a": 13.724, "b": 3.82, "c": 5.382, "beta": 100.99}, "sites": [["Cr", "2a", 0, 0, 0], ["Cr", "2a", 0.4006, 0, 0.6931], ["Rh", "2a", 0.5991, 0, 0.7985], ["Rh", "2a", 0.8006, 0, 0.3972], ["Ir", "2a", 0.1991, 0, 0.0969], ["Ir", "2a", 0.2029, 0, 0.5984], ["Ir", "2a", 0.4028, 0, 0.193], ["Ir", "2a", 0.6, 0, 0.2946], ["Ir", "2a", 0.8034, 0, 0.895], ["Ir", "2a", 1.0005, 0, 0.4994]], "relaxed_in": "r²SCAN", "before_relaxation": {"source": "a calculated one from the Alexandria database", "space_group": "Cm", "cell": {"a": 13.777, "b": 3.836, "c": 5.403, "beta": 100.85}, "sites": [["Cr", "2a", 0, 0, 0], ["Cr", "2a", 0.4004, 0, 0.6906], ["Rh", "2a", 0.5968, 0, 0.7963], ["Rh", "2a", 0.8015, 0, 0.3966], ["Ir", "2a", 0.1981, 0, 0.0923], ["Ir", "2a", 0.204, 0, 0.597], ["Ir", "2a", 0.4047, 0, 0.1863], ["Ir", "2a", 0.5993, 0, 0.2886], ["Ir", "2a", 0.8065, 0, 0.8903], ["Ir", "2a", 0.9991, 0, 0.5007]]}}, "values": {"formation_energy_eV_per_atom": -0.133, "energy_above_hull_meV_per_atom": 66, "cohesive_energy_eV_per_atom": 6.19, "band_gap_eV": 0.0, "states_at_fermi_level_per_eV_per_atom": 0.83, "unenhanced_sommerfeld_coefficient_mJ_per_K2_per_mol_of_atoms": 1.96, "density_g_per_cm3": 17.54, "volume_Å3_per_atom": 13.85, "magnetic_order": "ferrimagnetic", "kind_of_order_is_decided_in_this_method": true, "net_moment_μB_per_formula_unit": 0.12, "formation_energy_with_spin_orbit_eV_per_atom": -0.139, "band_gap_with_spin_orbit_eV": 0.0, "states_at_fermi_level_with_spin_orbit_per_eV_per_atom": 0.85, "dimensions_of_bonding": 3, "is_polar": true, "nearest_neighbours_Å": {"Cr–Ir": 2.65, "Ir–Ir": 2.66, "Rh–Ir": 2.67}, "neighbours": {"Cr1": "8 Ir at 2.65 to 2.70 Å, 2 Rh at 2.69 Å and 2 Cr at 2.72 Å [cuboctahedron]", "Cr2": "7 Ir (1 at 2.66, 5 at 2.68 and 1 at 2.70 Å), 3 Rh (1 at 2.67 and 2 at 2.69 Å) and 2 Cr at 2.72 Å [cuboctahedron]", "Rh1": "9 Ir at 2.67 to 2.75 Å and 3 Cr (1 at 2.67 and 2 at 2.69 Å) [cuboctahedron]", "Rh2": "10 Ir at 2.67 to 2.72 Å and 2 Cr at 2.69 Å [cuboctahedron]", "Ir1 and Ir2": "7 Ir at 2.68 to 2.75 Å, 1 Cr at 2.66 to 2.68 Å and 4 Rh at 2.68 to 2.73 Å [cuboctahedron]", "Ir3": "4 Cr (2 at 2.65, 1 at 2.68 and 1 at 2.70 Å), 6 Ir at 2.66 to 2.75 Å and 2 Rh at 2.72 Å [cuboctahedron]", "Ir4": "7 Ir at 2.66 to 2.73 Å, 3 Rh (1 at 2.67, 1 at 2.70 and 1 at 2.71 Å) and 2 Cr at 2.69 Å [cuboctahedron]", "Ir5": "3 Cr (1 at 2.65 and 2 at 2.68 Å), 3 Rh (1 at 2.67, 1 at 2.71 and 1 at 2.75 Å) and 6 Ir (4 at 2.69 and 2 at 2.73 Å) [cuboctahedron]", "Ir6": "4 Cr (2 at 2.68, 1 at 2.69 and 1 at 2.70 Å), 3 Rh at 2.69 Å and 5 Ir (2 at 2.70, 2 at 2.71 and 1 at 2.73 Å) [cuboctahedron]"}, "shortest_distances_of_other_pairs_Å": {"Rh–Rh": 3.82}, "lowest_mixture_of_other_formulas": [{"formula": "CrIr3", "space_group": "Pm-3m", "share_of_atoms": 0.8, "formation_energy_eV_per_atom": -0.249, "structure_is_from": "the Materials Project"}, {"formula": "Rh", "share_of_atoms": 0.2}], "energy_above_that_mixture_meV_per_atom": 66}, "run_times": {"relaxation_and_ground_state": ["The learned potential PET-OMat, first guess at the structure, which DFT may not use (10 atoms): 9 s on 4 vCPUs (AMD EPYC).", "r²SCAN single point, 2 runs (10 atoms): 16 s (72 k-points, spin-polarised) and 19 s (360 k-points, light settings) on 4 vCPUs (AMD EPYC).", "r²SCAN single point, 15 runs (spin-polarised): from 10 s (10 atoms, 360 k-points, light settings) to 1.7 min (20 atoms, 192 k-points, light settings) on 16 vCPUs, summing to 11 min.", "r²SCAN relaxation, 3 runs (10 atoms, spin-polarised): from 29 s (280 k-points, 6 steps) to 57 s (288 k-points, 6 steps) on 16 vCPUs, summing to 2.2 min.", "r²SCAN single point with band energies (10 atoms, 756 k-points, bands at 432 k-points, spin-polarised): 85 s on 16 vCPUs (Intel Xeon).", "r²SCAN single point with density of states (10 atoms, 144 k-points, 1,152-point k-mesh for the density of states, spin-polarised): 50 s on 16 vCPUs (Intel Xeon).", "r²SCAN+SOC single point with density of states (10 atoms, 144 k-points, 1,152-point k-mesh for the density of states): 84 s on 16 vCPUs (AMD EPYC).", "Together these used 4.7 vCPU-hours."]}}